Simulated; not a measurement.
{"formula": "SmNbO4", "space_group": "I4_1/a", "property": "relaxed structure and ground state", "method": {"name": "BLYP", "program": "our DFT code", "in_general": "The crystal is relaxed with density functional theory in our DFT code, a plane-wave PAW code, using BLYP, a GGA functional, with spin. DFT starts from a learned potential's guess (PET-MAD or PET-OMat) where that lies near the starting structure, and from the starting structure too where the guess goes far. A few collinear magnetic orders are tried wherever a moment survives, and the relaxation keeps the starting symmetry unless such an order lowers it. All this is at 0 K, for perfectly ordered crystals, without zero-point energy, spin–orbit coupling, a Hubbard U or long-range dispersion forces.", "caveats": ["Holding 4f in the core can leave false steps in formation energy against La and Lu, which keep it in the valence. We haven't measured them in BLYP. A frozen 4f shell overstates the lanthanides' contraction. In our r²SCAN tests against measured cells, insulators' volumes were typically 2% too large with Pr or Nd and 1 to 2% too small with Dy to Tm, against 0.5% too large with Y, La or Lu.", "Our PAW files hold the 4f electrons of Sm in the core, as those of a trivalent ion, so its 4f moments and levels are left out unless a method treats that shell by name."]}, "notes": ["Sm is calculated as trivalent, with its 4f electrons held in the core, so their moment and levels are left out. Its PAW file is pslibrary's, regenerated by Quantum ESPRESSO 7.5's atomic code with an added f projector that was set by agreement with VASP.", "Holding 4f in the core can leave false steps in formation energy against La and Lu, which keep it in the valence. We haven't measured them in BLYP. A frozen 4f shell overstates the lanthanides' contraction. In our r²SCAN tests against measured cells, insulators' volumes were typically 2% too large with Pr or Nd and 1 to 2% too small with Dy to Tm, against 0.5% too large with Y, La or Lu."], "structure": {"origin_choice": 2, "cell": {"a": 5.372, "c": 11.537}, "sites": [["Sm", "4a", 0, 0.25, 0.125], ["Nb", "4b", 0, 0.25, 0.625], ["O", "16f", 0.1639, 0.0007, 0.2893]], "relaxed_in": "BLYP", "starting_structure": "a calculated one from the Materials Project", "before_relaxation": {"space_group": "C2/c", "cell": {"a": 7.21, "b": 11.226, "c": 5.167, "beta": 131.41}, "sites": [["Sm", "4e", 0, 0.1289, 0.25], ["Nb", "4e", 0, 0.606, 0.25], ["O", "8f", 0.1562, 0.2908, 0.6606], ["O", "8f", 0.2443, 0.4679, 0.1991]]}}, "values": {"volume_Å3_per_atom": 13.87, "density_g_per_cm3": 6.13, "formation_energy_eV_per_atom": -3.296, "band_gap_eV": 3.94, "least_direct_gap_eV": 4.02, "magnetic_order_without_4f_moments": "none"}, "notes_on_the_results": {"notes": ["Relaxed SmNbO₄: space group I4_1/a, 12 atoms in the primitive cell, 13.87 Å³ per atom, 6.13 g/cm³", "The crystal began in space group C2/c with 12 atoms in the primitive cell, and ended within 0.03 Å of this higher symmetry.", "Neighbours: Sm has 8 O (4 at 2.46 and 4 at 2.48 Å) [SmO₈ triangular dodecahedron]. Nb has 4 O at 1.89 Å [NbO₄ tetrahedron, angles 106 to 117°]. O has 1 Nb at 1.89 Å and 2 Sm at 2.46 and 2.48 Å. The shortest Sm–Nb distance is 3.80 Å, Sm–Sm 3.94 Å and Nb–Nb 3.94 Å.", "Formation energy: −3.296 eV per atom, from rhombohedral Sm (space group R-3m), bcc Nb (space group Im-3m) and O₂ molecules.", "Magnetism: no moments survive from a start with parallel spins. Sm's 4f moment is left out, since its 4f electrons are held in the core.", "Band gap (BLYP): 3.94 eV, indirect, from the zone-boundary point k = (0, 0, 1) to a point near k = (0.54, 0.42, 0.11). The least direct gap is 4.02 eV, at a point near k = (0, 0, 0.86). Here k is in the reciprocal axes of the conventional cell."]}, "run_times": {"this_calculation": ["The learned potential PET-OMat, first guess at the structure, which DFT may not use (12 atoms): 9 s on 4 vCPUs (AMD EPYC).", "Our DFT code, BLYP single point (12 atoms, 60 k-points, spin-polarised): 7 s on 4 vCPUs (AMD EPYC).", "Our DFT code, BLYP relaxation, 2 runs (12 atoms, 60 k-points): 11 s (4 steps) and 26 s (12 steps) on 4 vCPUs (AMD EPYC).", "Our DFT code, BLYP relaxation (12 atoms, 245 k-points, 2 steps): 10 s on 16 vCPUs (Intel Xeon).", "Our DFT code, BLYP single point with band energies, 3 runs (12 atoms, 60 k-points): from 4 s (bands at 46 k-points) to 7 s (bands at 125 k-points) on 4 vCPUs (AMD EPYC), summing to 16 s.", "Together these used 7.3 vCPU-minutes."]}}